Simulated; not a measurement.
{"formula": "Sr2AlRuO6", "space_group": "Fm-3m", "property": "lattice thermal conductivity", "of": {"temperature_K": 600}, "method": {"name": "the phonons' Boltzmann equation with three-phonon, four-phonon and isotope scattering but none by spins, and wave-like tunnelling between branches, on forces from r²SCAN", "program": "The DFT code, phono3py 4.13 and FourPhonon 1.3, with our own scripts for the force constants", "known_error": "In our test of r²SCAN near 300 K on 7 crystals with such strongly damped phonons, it was typically a factor of 1.4 from the measured value, and mostly too low. None of those was a metal or a magnet, or held hydrogen."}, "notes": ["The crystal is taken as perfectly ordered, and any mixing of its elements on one kind of site, as in a solid solution, would usually lower the conductivity, and greatly if their masses differ widely.", "The conductivity is a mean over directions, for the perfect lattice as it is at 0 K, whether or not that survives to this temperature.", "The force constants were fitted to the forces in 26 randomly displaced supercells, with Born charges found by perturbation theory with PBEsol+U, on the crystal as relaxed in that, with a U of 3.5 eV on Ru.", "The strongest bonds set the cubic forces' share, which says little of a loosely held atom.", "The carriers' medians are weighted by the heat that each mode carries, and that of the free path needn't be the product of the other two. These medians follow whichever modes still carry the heat, so more scattering can raise them.", "Branches are counted from the lowest at each wavevector.", "The phonons' mesh has 729 wavevectors, and a listed mode's share of the heat is that of all its equivalent wavevectors together. The modes nearest Γ also stand for the longer waves that the mesh misses, so their shares, and those of the lowest frequencies, depend on the mesh. The four-phonon rates are sampled at random, so the lifetime and share of a mode that is scattered mostly that way can be far off.", "Tunnelling between branches is in the conductivity, and is left out of the shares of the heat and of the medians.", "The heat capacity and the diffusivity too are the vibrations' alone.", "Wavevectors q are in the reciprocal axes of the conventional cell.", "The remaining notes are on the crystal's structure and ground state.", "r²SCAN can choose the wrong magnetic order, or give one to a crystal that really has none."], "caution": "Some of these results are doubtful; see the notes after them.", "values": {"conductivity_W_per_m_K": 4.3, "isotopically_pure_conductivity_W_per_m_K": 4.3, "conductivity_in_100_nm_grains_W_per_m_K": 4.0, "frequency_below_which_heat_is_carried_in_100_nm_grains_cm-1": {"50%": 150, "90%": 380}, "percent_of_heat_by_the_lowest_three_branches_in_100_nm_grains": 35, "lattice_thermal_diffusivity_mm2_per_s": 1.3, "isochoric_heat_capacity_MJ_per_m3_K": 3.38, "heat_carriers": {"median_free_path_nm": 2.4, "median_speed_km_per_s": 3.6, "median_lifetime_ps": 0.79, "percent_of_heat_capacity_that_carries_half_the_heat": 5.5}, "frequency_below_which_heat_is_carried_cm-1": {"50%": 133, "90%": 374}, "percent_of_heat_by_frequency_cm-1": {"0 to 50": 9, "50 to 100": 25, "100 to 150": 18, "150 to 200": 14, "200 to 250": 10, "250 to 300": 5, "300 to 350": 4, "350 to 400": 7, "400 to 450": 2, "over 450": 5}, "percent_of_heat_by_branch": {"1": 14, "2": 16, "3": 9, "4": 9, "5": 3, "6": 3, "7 to 30": 46}, "modes_that_carry_the_most_heat": [{"branch": 3, "at": "q = (1/9, 1/9, 1/9)", "equivalent_wavevectors": 8, "frequency_cm-1": 63, "speed_km_per_s": 7.3, "lifetime_ps": 5.2, "percent_of_heat": 5.9}, {"branch": 4, "at": "q = (1/3, 1/9, 1/9)", "equivalent_wavevectors": 24, "frequency_cm-1": 111, "speed_km_per_s": 5.4, "lifetime_ps": 3.2, "percent_of_heat": 4.3}, {"branch": 1, "at": "q = (1/9, 1/9, 1/9)", "equivalent_wavevectors": 8, "frequency_cm-1": 35, "speed_km_per_s": 4.1, "lifetime_ps": 6.9, "percent_of_heat": 2.5}, {"branch": 2, "at": "q = (1/9, 1/9, 1/9)", "equivalent_wavevectors": 8, "frequency_cm-1": 35, "speed_km_per_s": 4.1, "lifetime_ps": 6.9, "percent_of_heat": 2.5}, {"branch": 1, "at": "q = (1/3, 1/9, 1/9)", "equivalent_wavevectors": 24, "frequency_cm-1": 66, "speed_km_per_s": 3.7, "lifetime_ps": 3.8, "percent_of_heat": 2.4}, {"branch": 2, "at": "q = (2/9, 0, 0)", "equivalent_wavevectors": 6, "frequency_cm-1": 43, "speed_km_per_s": 4.2, "lifetime_ps": 8.0, "percent_of_heat": 2.2}, {"branch": 1, "at": "q = (2/9, 0, 0)", "equivalent_wavevectors": 6, "frequency_cm-1": 43, "speed_km_per_s": 4.2, "lifetime_ps": 8.0, "percent_of_heat": 2.2}, {"branch": 2, "at": "q = (1/3, 1/9, 1/9)", "equivalent_wavevectors": 24, "frequency_cm-1": 67, "speed_km_per_s": 3.6, "lifetime_ps": 3.4, "percent_of_heat": 2.1}], "heat_capacity_weighted_anharmonic_linewidth_percent_of_frequency": 4.7, "cubic_forces_at_classical_thermal_displacements_percent_of_harmonic": 22, "four_phonon_percent_of_heat_carrying_phonons_scattering": 26, "tunnelling_percent_of_conductivity": 21}, "structure": {"cell": {"a": 7.695}, "sites": [["Sr", "8c", 0.25, 0.25, 0.25], ["Al", "4a", 0, 0, 0], ["Ru", "4b", 0.5, 0.5, 0.5], ["O", "24e", 0.2471, 0, 0]], "relaxed_in": "r²SCAN", "starting_structure": "a calculated one from the Alexandria database"}, "ground_state": {"method": "r²SCAN", "program": "dft", "energy_above_hull_meV_per_atom": 0, "magnetic_order": "antiferromagnetic"}, "notes_on_the_results": {"notes": ["The forces are those of the antiferromagnetic state that was calculated, at 0 K. Its spins then have less symmetry than the crystal, so the fit averages the force constants over their domains, and misses the harmonic forces by 1.6%. Heat that the spins carry is left out, and so is their scattering of phonons. That scattering would lower the lattice's part, above all where the spins are disordered. In our test at 300 K, MnF₂, MnO and MnTe, and NiO and Fe₂O₃ with a U, came out at 0.7 to 1.4 times their measured conductivities, but Cr₂O₃ at 3.4 times.", "The conductivity would be 36% higher without four-phonon scattering, and 3% lower in the relaxation-time approximation.", "Our own correction for the longest sound waves, which phono3py's mesh samples poorly, gives 7% of the conductivity.", "The grains' walls are taken to scatter every phonon. The conductivity in grains includes 0.90 W/(m K) of tunnelling, which was calculated again with the walls' scattering added to the modes' widths.", "Tunnelling isn't calculated again for the mean values without four-phonon scattering and with one isotope of each element, but is held at 0.90 W/(m K).", "By the fitted force constants, the lowest optical mode at Γ is 57 cm⁻¹, with 100% of its kinetic energy on O; and the lowest mode of the waves that double the cell, at X, is 93 cm⁻¹, moving the atoms mostly across the wavevector, with 100% of its kinetic energy on O. A mode can be low because its atoms are heavy, so these shares needn't show which atom is held most loosely. But a separate calculation by frozen waves gave 42 cm⁻¹ for the lowest optical mode at Γ. So at least one of the two calculations is off there, and the conductivity may be too.", "At 600 K its phonons are strongly damped. Heat then also shifts their frequencies, which is left out, and can change the value by a third or more.", "A separate calculation of its harmonic spectrum, by frozen waves, found no imaginary mode at its own wavevectors.", "The remaining notes are on the crystal's structure and ground state.", "Without a U, the gap in r²SCAN of a compound with moments on an open d shell can be several times too narrow.", "The ground state leaves out spin–orbit coupling, which is strong on Ru, and can change or remove the moments, and with them the order and any gap."]}, "run_times": {"this_property": ["Drawing of randomly displaced supercells: 1 s on 4 vCPUs (AMD EPYC).", "r²SCAN single point, 30 runs (spin-polarised): from 18 s (60 atoms, 12 k-points) to 79 s (100 atoms, 18 k-points) on 16 vCPUs (AMD EPYC), summing to 18 min.", "PBEsol+U single point, 3 runs (20 atoms, spin-polarised): from 6 s (36 k-points) to 25 s (256 k-points) on 4 vCPUs (AMD EPYC), summing to 47 s.", "PBEsol+U relaxation (20 atoms, 96 k-points, spin-polarised, 5 steps): 8 s on 16 vCPUs (AMD EPYC).", "PBEsol+U single point with band energies, 2 runs (20 atoms, 245 k-points, spin-polarised): 9 s (bands at 19 k-points) and 18 s (bands at 79 k-points) on 16 vCPUs (AMD EPYC).", "PBEsol+U DFPT permittivity and Born charges with their ground state (20 atoms, 96 k-points, further k-points of its own for the field's response, spin-polarised): 49 s on 16 vCPUs (AMD EPYC).", "phono3py and FourPhonon, phonon Boltzmann transport with three-phonon scattering and randomly sampled four-phonon processes, after a fit of force constants to given forces (10 atoms, 729 three-phonon q-points): 63 s on 16 vCPUs (AMD EPYC).", "Together these used 5.4 vCPU-hours."]}}